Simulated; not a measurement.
{"fragment": "MoO2Br2", "formula": "MoO2Br2", "covered_by": "H*, 20 in the cell, or 14.8 a nm²", "face": "Mo₃Si(110)", "about": "Part of a network of reactions for the thermal atomic layer deposition of Mo3Si on itself. The slab was cut from the crystal at rev-vdW-DF2's lattice (a = 4.891 Å), and is 6.7 Å thick, with its lowest 44% of atoms held and Si outermost. In rev-vdW-DF2 it had the lowest surface energy of 15 endings of 5 low-index faces that aren't polar, each in its smallest cell, at chemical potentials midway between those of the film's equilibria with its two neighbouring solids. In rev-vdW-DF2's tests of this slab with Cl, CO and an adatom, a finer k-mesh than the energies' moved an energy of adsorption by up to 0.008 eV (0.5%), a wider cell (where the site was the same) by 0.005 eV (0.3%), and more held layers by 0.05 eV (3.1%), where the percentages are of those energies' mean size.", "method": "Plane-wave PAW DFT in our DFT code. rev-vdW-DF2 made the structures and vibrations, from starts that learned potentials proposed, and r²SCAN+rVV10, optB88-vdW and RPBE are single points on those structures. optB88-vdW is close kin to rev-vdW-DF2, so their agreement shows little. RPBE has no dispersion, so it binds large fragments too weakly, to the slab and to each other. A star marks what is adsorbed. Energies are electronic, with no zero-point energy unless they say so. PET-MAD ran with D3 dispersion. The slab is Mo48Si24, with its lowest 32 atoms held, in a cell of 1.35 nm² by 22.5 Å, with a dipole correction. Its k-mesh is 2×2 shifted for structures and 3×3 shifted for energies, which are extrapolated from a Gaussian smearing of 0.2 eV. Each energy had a search for lower electronic states. rev-vdW-DF2's also tested for a magnet, and the other methods have spin only where it found one. In a bond or a structure the slab's atoms are marked (s) and the layer's (l), and z is from the slab's highest atom under the layer alone. Atoms count as bonded within 1.22 times the sum of their covalent radii plus 0.1 Å, and hollows of different stacking aren't told apart. Wavenumbers are with the slab held still, so by the reduced mass the stretch of a bond to one of its atoms is too low, by up to about half where that atom is much the lighter. The layer is held still too, so the stretch of a heavy atom's bond to one of its light atoms can be several times too low. The layer's copies are spectators, and whatever the equation names is added to them. Every structure has that same count, which stay whole on the slab but are arranged anew, and its energy is taken against the layer alone, as its own search arranged it, which needn't be the lowest way. What is added can squeeze the spectators into the rest of a small cell, which can cost more than on a wide face at this coverage. Only a metal atom that is added, bare or in a complex, may bond to spectators, and not if one of its ligands is their like. Any other bond to one counts as another species, and so as another step. Whether such a layer would form, or last at a process's temperature, isn't tested here.", "the_layer_alone_in_rev-vdW-DF2": {"copies_by_their_bonds": {"H to 1 Mo": 8, "H to 3 Mo": 7, "H to 1 Si": 4, "H to 1 Mo and 1 Si": 1}}, "known_errors": ["Against 9 binding energies of H, O and small molecules on Ru, Rh and Ir, derived from measurements, the mean absolute error was 0.33 eV (29% of the mean size) in rev-vdW-DF2, 0.49 (43%) in r²SCAN+rVV10, 0.33 (29%) in optB88-vdW and 0.29 (25%) in RPBE. In rev-vdW-DF2, all of them were too strong. RPBE's error is mostly that of NH₃ and two alkanes, which it binds too weakly or not at all. In rev-vdW-DF2, 7 differences between them of over 0.2 eV (0.61 on average) were 25% off, and 100% had the right sign. So rev-vdW-DF2 missed our pass mark (0.2 eV and 25%, with differences under 50% off and 85% right in sign). Trends between faces are barely tested. No measured case had a halogen, a precursor or a large ligand, or was on Mo or a compound.", "In all 26 whole reactions that were checked against tabulated enthalpies (of metal halides, carbonyls and RuO₄), all four methods put the way from the gaseous precursor to the film too far uphill, by a mean 1.6 to 1.9 eV a molecule (47% to 57% of the mean size). Their spread doesn't show this error, and how it's shared among the steps is unknown.", "That check is of clean faces. Among spectators only two values were checked, water's binding among O on Ru and CO's barrier to burning among O on Rh (with 0.44 of a layer, against the measured 0.5), and the mean absolute error was 0.18 eV (20% of the mean size) in rev-vdW-DF2, 0.33 (37%) in r²SCAN+rVV10, 0.18 (21%) in optB88-vdW and 0.27 (30%) in RPBE. These are too few for a pass.", "A lower arrangement may exist. A fragment that is no step's reactant has seldom had such a start.", "Of 161 random states and tops on covered faces, a search twice as long from another seed found one lower by over 0.1 eV for 29 (18%), by 1.12 eV at most, and only a higher one for 25. It found one for 1 of the 2 that had none.", "In 14 random cases with no spin in the narrower cells, VASP's r²SCAN+rVV10 gave the saddles' heights over their two ends within 0.008 eV of this program's on average (1.0% of their mean size), and 0.04 eV at worst."], "search": "The learned potential PET-MAD relaxed 56 starts, and then 32 changes to the lowest. The starts brought the free molecule down onto the layer or into a hole in it, or took its poses from the clean face, so a lower form may lie behind a barrier. Another learned potential relaxed the lowest again. DFT relaxed 5 of the proposed structures.", "reaction": "MoO2Br2(g) → MoO2Br2*", "its_energy_eV": {"covered": {"rev-vdW-DF2": -3.03, "r²SCAN+rVV10": -3.69, "optB88-vdW": -2.88, "RPBE": -0.97, "range": "2.72 eV, 103% of their mean size (0.81 eV without RPBE)", "signs": "agree"}, "clean": {"rev-vdW-DF2": -3.38, "r²SCAN+rVV10": -3.62, "optB88-vdW": -3.34, "RPBE": -1.33}}, "rise_from_the_clean_face_eV": {"rev-vdW-DF2": 0.35, "r²SCAN+rVV10": -0.07, "optB88-vdW": 0.47, "RPBE": 0.36, "range": "0.54 eV, 173% of their mean size (0.54 eV without RPBE)", "signs": "differ"}, "entrance": "PET-MAD pressed the molecule through the layer onto the slab and lifted it off in several ways, and DFT relaxed only the highest point of the lowest one or two, with the height of its centre held and springs that keep its bonds from stretching far, which can raise it. A point whose layer then moved by over 0.8 Å is passed over, so the easiest way in may be lower. It lay 3.7 Å from the slab, and at -0.30 eV against the free molecule in rev-vdW-DF2. So no clear barrier over the gas was seen, but the potential may hide one further in. The layer moved by up to 0.5 Å in that relaxation, so a point further in may lie higher.", "in_rev-vdW-DF2": {"bonded": "Mo to 3 Mo and 1 Si; Br to 1 Mo (×2); O to 1 Mo and 1 Si (×2)", "bonded_on_the_clean_face": "Mo to 3 Mo and 3 Si; Br to 1 Mo (×2); O to 1 Mo and 1 Si (×2)", "bonds_to_the_slab_Å": {"Mo1–Si(s)": [2.38], "Mo1–Mo(s)": [2.69, 2.86, 2.86], "Br2–Mo(s)": [3.0], "Br3–Mo(s)": [2.88], "O4–Si(s)": [1.66], "O4–Mo(s)": [2.25], "O5–Si(s)": [1.67], "O5–Mo(s)": [2.23]}, "own_bonds_Å": {"Mo1–Br2": 2.68, "Mo1–Br3": 2.73, "Mo1–O4": 2.05, "Mo1–O5": 2.05}, "bader_charge_e": -2.65, "bader_charges_e": {"Mo1": 0.98, "Br2": -0.46, "Br3": -0.46, "O4": -1.36, "O5": -1.34}, "work_function_eV": {"the_layer_alone": 5.22, "with_it": 5.06}, "wavenumbers_cm-1": "66 70 73 94 117 127 198 206 219 284 320 434 470 652 695", "to_the_nearest_spectators_Å": ["O4–H(l) 2.43", "Br2–H(l) 2.58", "O5–H(l) 2.60"], "structure_Å": "Mo1 0.00 0.00 0.75; Br2 2.43 0.14 1.87; Br3 -0.63 2.44 1.80; O4 -1.99 -0.46 0.90; O5 0.19 -2.03 0.92; Mo(s) -0.87 0.81 -1.85; Mo(s) 1.12 -0.56 -1.82; Mo(s) -1.29 -1.85 -0.73; Si(s) 1.24 1.71 -0.34; Mo(s) 3.59 0.71 -0.83; Mo(s) -0.55 3.48 -0.88; Si(s) -3.23 -0.06 -0.13; Si(s) 1.06 -2.93 -0.19; H(l) -4.09 -1.67 0.71; H(l) 2.46 -0.93 -0.48; H(l) 2.20 -3.69 0.86"}, "doubts": ["Some of these results are doubtful; see the notes after them."], "notes_on_the_results": {"doubts": ["On PET-MAD 17 of 112 starts of MoO2Br2* on the clean face broke up, so it may split as it lands. Its state is only the lowest that stayed whole."]}, "run_times": ["a search for a fragment's layers with the learned potential PET-MAD (104 atoms): 1,509 s on 16 vCPUs (AMD EPYC).", "anneals by molecular dynamics, and relaxations with a learned potential, and not DFT (92 atoms): 93 s on one shared H100.", "relaxations with a learned potential, and not DFT, 2 runs (92 to 97 atoms): 1 to 3 s each on one shared H100.", "rev-vdW-DF2 relaxation of a slab in our DFT code, 10 runs (92 to 97 atoms): 101 to 419 s each on 16 vCPUs (AMD EPYC, Intel Xeon).", "rev-vdW-DF2 single point on a slab in our DFT code, with a search for lower electronic states, 6 runs (92 to 97 atoms): 21 to 829 s each on 16 vCPUs (AMD EPYC, Intel Xeon).", "a search for a fragment's poses with the learned potential PET-MAD (77 atoms): 1,383 s on 16 vCPUs (AMD EPYC).", "a search for a fragment's poses among spectators with the learned potential PET-MAD (97 atoms): 855 s on 16 vCPUs (Intel Xeon).", "r²SCAN+rVV10 single point on a slab in our DFT code, with a search for lower electronic states, 4 runs (92 to 97 atoms): 138 to 259 s each on 16 vCPUs (AMD EPYC, Intel Xeon).", "optB88-vdW single point on a slab in our DFT code, with a search for lower electronic states, 4 runs (92 to 97 atoms): 77 to 96 s each on 16 vCPUs (AMD EPYC, Intel Xeon).", "RPBE single point on a slab in our DFT code, with a search for lower electronic states, 4 runs (92 to 97 atoms): 54 to 140 s each on 16 vCPUs (AMD EPYC, Intel Xeon).", "rev-vdW-DF2 force constants of an adsorbate by finite differences in our DFT code (97 atoms): 659 s on 16 vCPUs (Intel Xeon).", "rev-vdW-DF2 relaxation with a molecule's height held in our DFT code, with the learned potential PET-MAD choosing the steps, 2 runs (97 atoms): 216 to 367 s each on 16 vCPUs (Intel Xeon)."]}